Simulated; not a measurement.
{"formula": "CdZn2S3", "space_group": "Cc", "property": "point defect", "of": {"defect": "interstitial H"}, "method": {"name": "DD-RSH-CAM supercell at one k-point, with the atoms held where r²SCAN left them after a search in PBEsol, and corrected for its size", "program": "VASP 6.6.1, with our DFT code for the band gap and the permittivities, and pydefect 0.10.1 for the correction", "known_error": "Hydrogen's levels were 0.13 eV from measured ones on average in eight semiconductors."}, "notes": ["Charges from +1 to −1 were calculated, in a supercell of 48 atoms whose images lie 10.3 Å apart. There, at one mean-value k-point, away from Γ, VASP relaxed ten defect structures with PBEsol, and then, with r²SCAN, the best at each charge that the defect held. A relaxation stops, often at its first step in the second functional, once it is predicted to gain under 4 meV more in the first or 8 meV in the second, and that gain is counted. One that runs out of steps may have up to 50 meV left. The size correction (after Kumagai and Oba) uses a static permittivity of 8.8 to 8.9 by axis.", "Only its likeliest places were calculated, so a lower one may have been missed. Only the nearest neighbours are listed, so longer bonds may be left out.", "The remaining notes are on the crystal's structure and ground state.", "The gap in r²SCAN is typically 20 to 30% too narrow, by our tests."], "values": {"host_band_gap_eV": 3.47, "stable_charges": [1, -1], "transition_levels": [{"charges": "+1/-1", "above_valence_band_eV": 2.52, "below_conduction_band_eV": 0.94}]}, "structure": {"cell": {"a": 6.787, "b": 11.804, "c": 6.76, "beta": 109.08}, "sites": [["Cd", "4a", 0, 0.0869, 0], ["Zn", "4a", 0.0004, 0.417, 0.0028], ["Zn", "4a", 0.0017, 0.2547, 0.5038], ["S", "4a", 0.1053, 0.4185, 0.3696], ["S", "4a", 0.1357, 0.2625, 0.8717], ["S", "4a", 0.1386, 0.0947, 0.3946]], "relaxed_in": "r²SCAN", "starting_structure": "a calculated one from the Alexandria database"}, "ground_state": {"method": "r²SCAN", "program": "our DFT code", "energy_above_hull_meV_per_atom": 10, "magnetic_order": "none"}, "notes_on_the_results": {"notes": ["VASP then ran DD-RSH-CAM on three of the defect's structures and on the perfect cell, with the atoms held. Those are the states that were stable in r²SCAN or might become so, and the hybrid hasn't tested any other charge. The valence-band top is the perfect cell's highest level, moved by r²SCAN's step from its k-point to the true top, and the gap of 3.5 eV is DD-RSH-CAM's by our DFT code. DD-RSH-CAM's share of exact exchange falls from 100% at short range to 18% at long range, which is the inverse of the crystal's electronic permittivity, and is half way between at 0.4 Å.", "As the Fermi level rises through the gap, the defect's charge goes from +1 to −1. (+1/−1) lies 2.52 eV above the valence-band top and 0.94 eV below the conduction-band bottom. It takes more than one electron at once (negative U), and there the charge 0 lies 0.66 eV higher.", "Counting from the valence-band top, the study from r²SCAN's energies, in HSE06's gap of 2.8 eV, has (+1/−1) at 2.03 eV. That puts (+1/−1) 0.79 eV below HSE06's conduction-band bottom.", "At a charge of +1, it has 1 S at 1.35 Å, and one Zn atom has moved 0.7 Å away from it. At a charge of −1, it has 1 Zn at 1.78 Å and 2 Cd at 2.05 to 2.19 Å."]}, "run_times": {"this_property": ["Our DFT code, r²SCAN DFPT permittivity and Born charges with their ground state (12 atoms, 4×4×4 k-mesh, further k-points of its own for the field's response): 38 s on 16 vCPUs (AMD EPYC).", "Our DFT code, RPA@r²SCAN dielectric matrix at one q-point with its ground state (12 atoms, 3 k-points, 1,068 empty bands, 150 eV screening cutoff): 36 s on 16 vCPUs (AMD EPYC).", "Our DFT code, DD-RSH-CAM single point (12 atoms, 36 k-points): 40 s on 16 vCPUs (AMD EPYC).", "Our DFT code, r²SCAN single point (12 atoms, 36 k-points): 7 s on 4 vCPUs (AMD EPYC 9R45).", "Our DFT code, HSE06 single point (12 atoms, 36 k-points): 59 s on 16 vCPUs (AMD EPYC).", "Our DFT code, r²SCAN single point with band energies (12 atoms, 80 k-points, bands at 4 k-points): 21 s on 4 vCPUs (AMD EPYC).", "Our DFT code, r²SCAN DFPT Γ-point phonons, permittivity and Born charges with their ground state (12 atoms, 4×4×4 k-mesh, further k-points of its own for the field's response): 87 s on 16 vCPUs (AMD EPYC).", "pydefect, finite-size charge corrections, 15 runs: 2 to 3 s each on 4 vCPUs, summing to 32 s.", "Its runs, timed or not, include those on the perfect crystal, and the semilocal search for the defect's structures."]}}